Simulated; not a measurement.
{"formula": "Pb4HgBr8", "space_group": "C2/m", "property": "refractive index and optical absorption", "method": {"name": "r²SCAN+rVV10 by independent particles, moved to HSE06's gap, without excitons, local fields, phonons or spin–orbit coupling", "program": "dft", "known_error": "In our tests on 54 crystals with direct gaps over 1.2 eV, it missed the refractive index measured below the gap by 3% on average, while Abbe numbers were about a quarter too high, and absorption near the edge was often only half the measured."}, "notes": ["If p, d or f levels of Pb and Hg form a band edge, spin–orbit coupling mixes them, which can brighten a weak or forbidden transition, though not one that parity forbids, and can shrink the spread between polarisations.", "The onsets share the error of HSE06's gap. In our tests on ten halides of Tl or Pb, HSE06 without spin–orbit coupling missed the measured gap by 0.3 eV on average, either way.", "In our tests on five halides of Tl or Pb, HSE06's gap with the coupling was 0.4 to 1.0 eV narrower than the measured one.", "Coordinates of k are in the reciprocal axes of the conventional cell.", "The remaining notes are on the crystal's structure and ground state.", "Without spin–orbit coupling, the gap in r²SCAN+rVV10 of a halide of Tl or Pb is typically about 10% too narrow.", "With spin–orbit coupling a gap in r²SCAN+rVV10 is usually too narrow, so it needn't be nearer the real one than the gap without."], "caution": "Some of these results are doubtful; see the notes after them.", "structure": {"cell": {"a": 23.296, "b": 4.452, "c": 14.242, "beta": 139.94}, "sites": [["Pb", "4i", 0.1454, 0, 0.4584], ["Pb", "4i", 0.3746, 0, 0.2058], ["Hg", "2a", 0, 0, 0], ["Br", "4i", 0.0482, 0, 0.8185], ["Br", "4i", 0.2503, 0, 0.8848], ["Br", "4i", 0.3521, 0, 0.6803], ["Br", "4i", 0.4065, 0, 0.4679]], "relaxed_in": "r²SCAN+rVV10", "starting_structure": "a calculated one from the Alexandria database"}, "values": {"refractive_index_at_long_wavelengths": 2.19, "electronic_permittivity": 4.82, "refractive_index_at_589_nm": 2.32, "refractive_index_at_589_nm_by_polarisation": {"at 66° from c": 2.29, "along b": 2.33, "at 16° from a": 2.35}, "birefringence_at_long_wavelengths": 0.052, "birefringence_at_589_nm": 0.061, "abbe_number": null, "onset_of_direct_absorption_at_1_per_μm_eV": 2.91, "onset_above_band_gap_eV": 0.52, "onset_of_direct_absorption_at_10_per_μm_eV": 3.93, "direct_absorption_at_589_nm_per_μm": 0, "efficiency_of_an_ideal_solar_cell_0.5_μm_thick_by_direct_absorption_percent": 6.2}, "ground_state": {"method": "r²SCAN+rVV10", "program": "dft", "energy_above_hull_meV_per_atom": 73, "magnetic_order": "none"}, "notes_on_the_results": {"notes": ["Every transition is moved up by 0.36 eV, which makes the least direct gap 2.53 eV, as in HSE06. The band gap in HSE06 is 2.39 eV, and without phonons nothing is absorbed between the two.", "The transition across r²SCAN+rVV10's least direct gap, at the zone-boundary point k = (1, 0, 0), is forbidden or nearly so: its Kane energy 2|p|²/m is under 0.01 eV. The first transition at that point whose mean Kane energy is 1 eV or more lies 1.37 eV higher.", "Direct absorption that is under 1 per μm, but can still matter in a thick piece, begins at the least direct gap of 2.53 eV.", "Some polarisation reaches 1 per μm at 2.71 eV, and at 3.20 eV all of them do, a spread of 0.49 eV. The first polarisation lies at 33° from c and the last at 32° from a, 75° apart.", "Up to 10 eV, the mean ε₂, smoothed by 0.1 eV, has peaks of 0.97 at 3.4 eV and 10 at 6.0 eV.", "The mean index rises by 0.1242 from 656 to 486 nm, for an Abbe number of 10.7, which doesn't count, since the crystal absorbs at or near those wavelengths.", "Sunlight (AM1.5G) offers 7.6 mA/cm² above the band gap of 2.39 eV, of which a film 500 nm thick on a mirror, with no reflection at its front, absorbs 3.2 by direct transitions. With only the radiative loss of a perfect absorber with that gap, a film's efficiency would be 6.2%.", "Spin–orbit coupling, which is left out, narrows the least direct gap by 0.46 eV, and may move the onsets by as much. The absorption at 589 nm could then be much stronger. A solar cell's efficiency could be far from this one.", "The remaining notes are on the crystal's structure and ground state.", "The crystal's relaxation moved far from the starting structure."]}, "run_times": {"this_property": ["HSE06 single point with band energies (13 atoms, 24 k-points, bands at 1 k-point): 18 s on 32 vCPUs (Intel Xeon).", "r²SCAN+rVV10 single point with independent-particle optics (13 atoms, 40 k-points, 20-point k-mesh for the optics, 147 bands, k·p interpolation between the k-points): 1.8 min on 4 vCPUs (Intel Xeon).", "r²SCAN+rVV10 single point with independent-particle optics (13 atoms, 40 k-points, 1 k-point for the optics, 28 empty bands): 65 s on 4 vCPUs (Intel Xeon).", "Together these used 21 vCPU-minutes."]}}